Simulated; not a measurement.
{"formula": "Ba2GdAlSe5", "space_group": "P-1", "property": "Mössbauer parameters", "of": {"nucleus": "155Gd"}, "method": {"name": "r²SCAN+rVV10", "program": "dft", "known_error": "In our tests its isomer shifts missed 17 measured ones by 0.02 mm/s on average, of a range of 0.7."}, "notes": ["The parameters are for atoms at rest. Velocities are for the γ ray of 86.5 keV. The coupling is eQVzz, for the ground level's tabulated quadrupole moment Q of +1270 mb (Stone, IAEA, INDC(NDS)-0833, 2021).", "The isomer shift is against a source in SmPd₃, from the density at the nucleus by a straight line that is fitted to the measured shifts of 17 sites. Thirteen of those sites are in closely related silicides, and none is in an oxide. In our tests on three metals, Vzz was 0.4 to 1.6 times the measured one.", "Spin–orbit coupling is left out, which can move the gradients at and beside Gd. In our tests it moved some heavy elements' by next to nothing, and Bi's in Bi₂Se₃ by over half.", "The gradients are those of the magnetic state, whose order, uneven filling of the orbitals or slight distortion can give a site a gradient or an asymmetry that the structure's symmetry forbids.", "The remaining notes are on the crystal's structure and ground state.", "The gap in r²SCAN+rVV10 is typically 20 to 30% too narrow, by our tests.", "r²SCAN+rVV10 can choose the wrong magnetic order, or give one to a crystal that really has none."], "values": {"sites": {"Gd": {"isomer_shift_mm_per_s": 0.51, "quadrupole_coupling_mm_per_s": 2.13, "Vzz_1e21_V_per_m2": 4.85, "asymmetry": 0.69, "Vzz_axis": "at 41° to its shortest bond (to Se)"}}}, "structure": {"cell": {"a": 7.296, "b": 8.729, "c": 9.452, "alpha": 103.65, "beta": 102.86, "gamma": 107.56}, "sites": [["Ba", "2i", 0.1312, 0.4759, 0.2907], ["Ba", "2i", 0.1642, 0.9918, 0.2961], ["Gd", "2i", 0.4977, 0.2305, 0.9976], ["Al", "2i", 0.3034, 0.371, 0.6889], ["Se", "2i", -0.009, 0.2409, 0.4938], ["Se", "2i", 0.2018, 0.9102, 0.9452], ["Se", "2i", 0.2086, 0.4061, 0.9231], ["Se", "2i", 0.4804, 0.6478, 0.6861], ["Se", "2i", 0.4881, 0.1875, 0.6829]], "relaxed_in": "r²SCAN+rVV10", "starting_structure": "a guess, made by putting other elements into another crystal's structure, and relaxing or resizing it with learned potentials"}, "ground_state": {"method": "r²SCAN+rVV10", "program": "dft", "energy_above_hull_meV_per_atom": 0, "magnetic_order": "antiferromagnetic"}, "notes_on_the_results": {"notes": ["No hyperfine field is given, since in our tests at Eu and Gd its contact part was 3 to 8 times the whole measured field."]}, "run_times": {"this_property": ["r²SCAN+rVV10 single point with electric field gradients, 2 runs (18 atoms, 80 k-points, spin-polarised): 8.2 to 9.1 min each on 16 vCPUs (Intel Xeon)."]}}